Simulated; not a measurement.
{"formula": "K2WO4", "space_group": "C2/m", "property": "relaxed structure and ground state", "method": {"name": "B3LYP", "program": "dft", "in_general": "The crystal is relaxed with density functional theory in a plane-wave PAW code, using B3LYP, a hybrid functional that was fitted to molecules, with a fifth of exact exchange, with spin. DFT starts from a learned potential's guess (PET-MAD or PET-OMat) where that lies near the starting structure, and from the starting structure too where the guess goes far. A few collinear magnetic orders are tried wherever a moment survives, and the relaxation keeps the starting symmetry unless such an order lowers it. All this is at 0 K, for perfectly ordered crystals, without zero-point energy, spin–orbit coupling, a Hubbard U or long-range dispersion forces. Here r²SCAN relaxes each crystal first and searches its magnetic orders. B3LYP then relaxes it again on a coarser k-mesh, and its energy is corrected to the usual mesh by the change that r²SCAN shows between the two. In HSE06, where we tested it, that leaves an error of about 2 meV per atom in an insulator, and up to 20 in a metal. Where both functionals give a crystal no moments and a gap of over 0.15 eV, and r²SCAN shows that the coarser mesh displaces its structure, that is corrected in the same way."}, "values": {"volume_Å3_per_atom": 19.33, "density_g_per_cm3": 4.0, "formation_energy_eV_per_atom": -2.409, "band_gap_eV": 6.36, "least_direct_gap_eV": 6.52, "magnetic_order": "none"}, "structure": {"cell": {"a": 12.536, "b": 6.278, "c": 7.676, "beta": 116.37}, "sites": [["K", "4i", 0.0073, 0, 0.2314], ["K", "4i", 0.3454, 0, 0.2515], ["W", "4i", 0.3219, 0, 0.7693], ["O", "4i", 0.1655, 0, 0.6138], ["O", "4i", 0.4075, 0, 0.6351], ["O", "8j", 0.1441, 0.2676, 0.0817]], "relaxed_in": "B3LYP", "starting_structure": "a measured one from the Crystallography Open Database", "before_relaxation": {"space_group": "C2/m", "cell": {"a": 12.39, "b": 6.105, "c": 7.56, "beta": 115.96}, "sites": [["K", "4i", 0.01, 0, 0.235], ["K", "4i", 0.346, 0, 0.259], ["W", "4i", 0.3245, 0, 0.7725], ["O", "4i", 0.164, 0, 0.623], ["O", "4i", 0.416, 0, 0.649], ["O", "8j", 0.141, 0.261, 0.074]]}}, "measured": ["Measured at an unlisted temperature: a = 12.390 Å, b = 6.105 Å, c = 7.560 Å and β = 115.96° (Koster et al., Acta Crystallographica B 25, 1704, 1969; COD 2107025). The relaxed volume is 5.3% larger. In the measured cell, the relaxed fractional coordinates put every atom within 0.12 Å of its measured place."], "notes_on_the_results": {"notes": ["Relaxed K₂WO₄: space group C2/m, 14 atoms in the primitive cell, 19.33 Å³ per atom, 4.00 g/cm³", "Neighbours: K1 has 8 O at 2.72 to 3.33 Å. K2 has 8 O at 2.69 to 3.33 Å. W has 4 O at 1.79 Å [WO₄ tetrahedron]. O1 has 1 W at 1.79 Å and 4 K (1 at 2.72, 1 at 2.90 and 2 at 3.33 Å). O2 has 1 W at 1.79 Å and 4 K (1 at 2.69, 1 at 2.82 and 2 at 3.33 Å). O3 has 1 W at 1.79 Å and 4 K at 2.82 to 3.00 Å. The shortest K–K distance is 3.47 Å and K–W 3.58 Å.", "Formation energy: −2.409 eV per atom, from bcc K (space group Im-3m), bcc W (space group Im-3m) and O₂ molecules.", "Magnetism: no moments.", "r²SCAN had relaxed the crystal to 18.26 Å³ per atom.", "Band gap (B3LYP): 6.36 eV, indirect, from the zone-boundary point k = (1, 0, −0.5) to Γ. The least direct gap is 6.52 eV, at Γ. On this structure r²SCAN's gap is 5.09 eV, and its least direct gap is 5.25 eV. Here k is in the reciprocal axes of the conventional cell."]}, "run_times": {"this_calculation": ["r²SCAN single point, 3 runs (14 atoms): from 5 s (16 k-points) to 14 s (144 k-points) on 4 vCPUs (AMD EPYC), summing to 30 s.", "r²SCAN single point (14 atoms, 180 k-points): 9 s on 16 vCPUs (AMD EPYC).", "r²SCAN relaxation (14 atoms, 36 k-points, 4 steps): 11 s on 4 vCPUs (AMD EPYC).", "B3LYP relaxation (14 atoms, 16 k-points, 6 steps): 28 s on 16 vCPUs (AMD EPYC).", "r²SCAN single point with band energies (14 atoms, 36 k-points, bands at 88 k-points): 6 s on 16 vCPUs (AMD EPYC).", "r²SCAN single point with band energies (14 atoms, 36 k-points, bands at 10 k-points): 7 s on 4 vCPUs (AMD EPYC).", "B3LYP single point with band energies (14 atoms, 3×3×3 k-mesh, bands at 1 k-point): 11 s on 16 vCPUs (AMD EPYC).", "Together these used 18 vCPU-minutes."]}}